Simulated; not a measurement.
{"formula": "BaNb3O7N", "space_group": "Cm", "property": "orbital make-up of the electronic states", "method": {"name": "r²SCAN, with Löwdin's projections of the states", "program": "our DFT code", "known_error": "In our tests on 61 crystals, our DFT code and VASP agreed within 0.05 eV on a centre and 1 point on a share nine times in ten, but another choice of orbitals often changes a share by 10 to 60% of itself, and typically moves a centre by 0.1 eV, or by 0.3 for an early metal's d and 0.7 for a metal's p."}, "notes": ["Our DFT code projects the states on free atoms' orbitals, made orthogonal by Löwdin's method, and our own script averages over energy, so counts and shares are approximate.", "A shell's centre is the mean energy of the middle 80% of its filled states, over all its element's atoms, and its marks are the means around their 10% and 90% points. Its count includes its share of the bonds, so a formally empty shell has one too.", "What a shell has below the lowest energy that is counted, as in the 2s bands of N, O and F, is left out, so its count can be short.", "Energies are from the valence-band top, and states are counted down to −12 eV, or −17 for Ba 5p. A shell may have gaps between its marks, so its centre is a mean and needn't be a level. Weight in a distant band can pull a mark far out, and the centre too.", "The shares of the highest filled and the lowest empty state are means over any states that are degenerate with them. Those within 0.3 eV can differ, since a flatter band nearby can outweigh that state.", "The rest of the states lies in shells that aren't named, such as most elements' outer s, or in no orbital, as between the atoms. Most metals' empty p shells aren't projected on, so their neighbours' counts and shares take in part of that weight.", "The empty d shell of Ba is projected on for the shares, and not for the counts.", "The d shell of Ba is wide enough to take in part of the neighbours' states, so its weight in the filled states can be too high.", "These states are calculated without spin–orbit coupling, which would split Ba 5p.", "The remaining notes are on the crystal's structure and ground state.", "The gap in r²SCAN is typically 20 to 30% too narrow, by our tests."], "caution": "The crystal's structure or ground state is in some doubt; see the notes after the results.", "structure": {"cell": {"a": 20.93, "b": 3.834, "c": 8.969, "beta": 89.1}, "sites": [["Ba", "2a", 0, 0, 0], ["Ba", "2a", 0.0264, 0, 0.5388], ["Nb", "2a", 0.2463, 0, 1.0236], ["Nb", "2a", 0.3779, 0, 0.3207], ["Nb", "2a", 0.3712, 0, 0.7051], ["Nb", "2a", 0.6373, 0, 0.8298], ["Nb", "2a", 0.6406, 0, 0.2257], ["Nb", "2a", 0.7634, 0, 0.5245], ["O", "2a", 0.1626, 0, 0.1896], ["O", "2a", 0.1595, 0, 0.8846], ["O", "2a", 0.2971, 0, 0.5164], ["O", "2a", 0.308, 0, 0.1709], ["O", "2a", 0.2976, 0, 0.8586], ["O", "2a", 0.4253, 0, 0.5221], ["O", "2a", 0.4321, 0, 0.8414], ["O", "2a", 0.4461, 0, 0.1984], ["O", "2a", 0.5782, 0, 0.3655], ["O", "2a", 0.5891, 0, 0.0487], ["O", "2a", 0.7181, 0, 0.3483], ["O", "2a", 0.7224, 0, 0.0327], ["O", "2a", 0.8504, 0, 0.677], ["O", "2a", 0.8628, 0, 0.3528], ["N", "2a", 0.5628, 0, 0.7371], ["N", "2a", 0.7026, 0, 0.6639]], "relaxed_in": "r²SCAN", "starting_structure": "a calculated one from the Materials Project"}, "values": {"filled_shells": {"Ba 5p": {"electrons_per_atom": 5.9, "centre_eV": -11.64, "lower_mark_eV": -12.2, "upper_mark_eV": -10.5}, "Nb 4d": {"electrons_per_atom": 2.6, "centre_eV": -4.29, "lower_mark_eV": -6.1, "upper_mark_eV": -1.6}, "O 2p": {"electrons_per_atom": 4.9, "centre_eV": -3.49, "lower_mark_eV": -5.7, "upper_mark_eV": -1.8}, "N 2p": {"electrons_per_atom": 4.0, "centre_eV": -1.14, "lower_mark_eV": -3.1, "upper_mark_eV": -0.1}}, "shares_within_0.3_eV_of_the_valence_band_top_percent": {"N 2p": 65, "O 2p": 17, "Nb 4d": 13, "Ba 5d": 2, "the rest": 3}, "shares_within_0.3_eV_of_the_conduction_band_bottom_percent": {"Nb 4d": 94, "O 2p": 5, "the rest": 1}, "shares_of_the_highest_filled_state_percent": {"N 2p": 64, "O 2p": 20, "Nb 4d": 11, "Ba 5d": 2, "the rest": 3}, "shares_of_the_lowest_empty_state_percent": {"Nb 4d": 98, "O 2p": 2}}, "ground_state": {"method": "r²SCAN", "program": "our DFT code", "energy_above_hull_meV_per_atom": 102, "magnetic_order": "none"}, "notes_on_the_results": {"notes": ["The highest energy at which Ba 5p holds most of the states is −10.59 eV, and the next band begins 4.05 eV above that.", "The remaining notes are on the crystal's structure and ground state.", "The crystal's relaxation moved far from the starting structure.", "Another structure of this formula, one from the Materials Project in space group Cm too but with its atoms arranged differently, lies 17 meV per atom below the crystal."]}, "run_times": {"this_property": ["Our DFT code, r²SCAN single point with density of states, 2 runs (24 atoms, 147 k-points, 1,575-point k-mesh for the density of states): 3.9 to 5.5 min each on 16 vCPUs.", "Of these, the runs added for the analysis of the shells (methods run: r²SCAN) used 87 vCPU-minutes.", "Of these, the runs added for the analysis of the band edges (methods run: r²SCAN) used 62 vCPU-minutes.", "A calculation may also rest on runs that weren't added for it."]}}